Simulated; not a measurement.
{"formula": "C11H17Cl3O4", "space_group": "P2_1", "property": "electric field gradients and quadrupole couplings", "method": {"name": "r²SCAN+rVV10", "program": "dft", "known_error": "In our tests on 74 crystals, 83 quadrupole couplings of various elements lay typically 10% from the measured ones, and within 25% four times in five, though small ones can be far off."}, "notes": ["The gradients are for atoms at rest. Vzz is the tensor's principal value of largest size. A coupling is the size of eQVzz/h, for the isotope's tabulated quadrupole moment Q (Stone, IAEA, INDC(NDS)-0833, 2021). A site's number counts its element's sites in the structure's order.", "Our tests had no ²H. Where water or a CH₃, NH₃ or NH₄ group turns, a measured coupling is an average, and can be far smaller.", "The remaining notes are on the crystal's structure and ground state.", "In a crystal of molecules, the gap in r²SCAN+rVV10 was typically 35 to 45% narrower than by G₀W₀ in our tests."], "caution": "Some of these results are doubtful; see the notes after them.", "structure": {"cell": {"a": 10.04, "b": 6.044, "c": 11.103, "beta": 93.81}, "sites": [["C", "2a", 0.014, 0.0193, 0.2847], ["C", "2a", 0.1187, 0.7149, 0.1589], ["C", "2a", 0.1387, 0.8355, 0.0429], ["C", "2a", 0.1322, 0.8686, 0.27], ["C", "2a", 0.1596, 0.7044, 0.374], ["C", "2a", 0.212, 0.5142, 0.1899], ["C", "2a", 0.263, 0.52, 0.9775], ["C", "2a", 0.2597, 0.5468, 0.3233], ["C", "2a", 0.2889, 0.1849, 0.6187], ["C", "2a", 0.3247, 0.5, 0.1049], ["C", "2a", 0.4059, 0.2878, 0.1203], ["H", "2a", 0.0072, 0.6181, 0.7964], ["H", "2a", -0.0019, 0.6181, 0.5419], ["H", "2a", 0.0153, 0.656, 0.1479], ["H", "2a", 0.0745, 0.4204, 0.7006], ["H", "2a", 0.0412, 0.4351, 0.381], ["H", "2a", 0.1538, 0.3617, 0.178], ["H", "2a", 0.1848, 0.3957, 0.9598], ["H", "2a", 0.2216, 0.9721, 0.2656], ["H", "2a", 0.1931, 0.1912, 0.5671], ["H", "2a", 0.1988, 0.7865, 0.4565], ["H", "2a", 0.2698, 0.392, 0.3736], ["H", "2a", 0.3362, 0.504, 0.9098], ["H", "2a", 0.3443, 0.1445, 0.0937], ["H", "2a", 0.3574, 0.6276, 0.3297], ["H", "2a", 0.3917, 0.6426, 0.1219], ["H", "2a", 0.4438, 0.2662, 0.2141], ["H", "2a", 0.4916, 0.2915, 0.0646], ["O", "2a", 0.0421, 0.1675, 0.3836], ["O", "2a", 0.0381, 0.5952, 0.4007], ["O", "2a", 0.0959, 0.0209, 0.0226], ["O", "2a", 0.2059, 0.7379, 0.9569], ["Cl", "2a", 0.2682, 0.0357, 0.7525], ["Cl", "2a", 0.3402, 0.4621, 0.6505], ["Cl", "2a", 0.4049, 0.0532, 0.5287]], "relaxed_in": "r²SCAN+rVV10", "starting_structure": "a measured one from the Crystallography Open Database"}, "values": {"sites": {"C1": {"Vzz_1e21_V_per_m2": 4.17, "asymmetry": 0.29}, "C2": {"Vzz_1e21_V_per_m2": -1.01, "asymmetry": 0.68}, "C3": {"Vzz_1e21_V_per_m2": -3.78, "asymmetry": 0.94}, "C4": {"Vzz_1e21_V_per_m2": 0.74, "asymmetry": 0.08}, "C5": {"Vzz_1e21_V_per_m2": 3.89, "asymmetry": 0.19}, "C6": {"Vzz_1e21_V_per_m2": 0.88, "asymmetry": 0.81}, "C7": {"Vzz_1e21_V_per_m2": 4.91, "asymmetry": 0.11}, "C8": {"Vzz_1e21_V_per_m2": 0.6, "asymmetry": 0.86}, "C9": {"Vzz_1e21_V_per_m2": -4.17, "asymmetry": 0.1}, "C10": {"Vzz_1e21_V_per_m2": 0.26, "asymmetry": 0.25}, "C11": {"Vzz_1e21_V_per_m2": 0.62, "asymmetry": 0.21}, "H1": {"Vzz_1e21_V_per_m2": 2.67, "asymmetry": 0.08, "isotope": "2H", "quadrupole_coupling_size_MHz": 0.185, "highest_NQR_line_MHz": 0.142}, "H2": {"Vzz_1e21_V_per_m2": 2.95, "asymmetry": 0.16, "isotope": "2H", "quadrupole_coupling_size_MHz": 0.204, "highest_NQR_line_MHz": 0.161}, "H3": {"Vzz_1e21_V_per_m2": 2.58, "asymmetry": 0.03, "isotope": "2H", "quadrupole_coupling_size_MHz": 0.179, "highest_NQR_line_MHz": 0.135}, "H4": {"Vzz_1e21_V_per_m2": 2.74, "asymmetry": 0.09, "isotope": "2H", "quadrupole_coupling_size_MHz": 0.189, "highest_NQR_line_MHz": 0.146}, "H5": {"Vzz_1e21_V_per_m2": 2.83, "asymmetry": 0.17, "isotope": "2H", "quadrupole_coupling_size_MHz": 0.196, "highest_NQR_line_MHz": 0.155}, "H6": {"Vzz_1e21_V_per_m2": 2.67, "asymmetry": 0.01, "isotope": "2H", "quadrupole_coupling_size_MHz": 0.184, "highest_NQR_line_MHz": 0.138}, "H7": {"Vzz_1e21_V_per_m2": 2.59, "asymmetry": 0.06, "isotope": "2H", "quadrupole_coupling_size_MHz": 0.179, "highest_NQR_line_MHz": 0.137}, "H8": {"Vzz_1e21_V_per_m2": 2.65, "asymmetry": 0.01, "isotope": "2H", "quadrupole_coupling_size_MHz": 0.183, "highest_NQR_line_MHz": 0.138}, "H9": {"Vzz_1e21_V_per_m2": 2.59, "asymmetry": 0.03, "isotope": "2H", "quadrupole_coupling_size_MHz": 0.179, "highest_NQR_line_MHz": 0.135}, "H10": {"Vzz_1e21_V_per_m2": 2.7, "asymmetry": 0.07, "isotope": "2H", "quadrupole_coupling_size_MHz": 0.187, "highest_NQR_line_MHz": 0.143}, "H11": {"Vzz_1e21_V_per_m2": 2.79, "asymmetry": 0.02, "isotope": "2H", "quadrupole_coupling_size_MHz": 0.193, "highest_NQR_line_MHz": 0.146}, "H12": {"Vzz_1e21_V_per_m2": 2.72, "asymmetry": 0.08, "isotope": "2H", "quadrupole_coupling_size_MHz": 0.188, "highest_NQR_line_MHz": 0.145}, "H13": {"Vzz_1e21_V_per_m2": 2.79, "asymmetry": 0.02, "isotope": "2H", "quadrupole_coupling_size_MHz": 0.192, "highest_NQR_line_MHz": 0.145}, "H14": {"Vzz_1e21_V_per_m2": 2.73, "asymmetry": 0.02, "isotope": "2H", "quadrupole_coupling_size_MHz": 0.188, "highest_NQR_line_MHz": 0.142}, "H15": {"Vzz_1e21_V_per_m2": 2.61, "asymmetry": 0.0, "isotope": "2H", "quadrupole_coupling_size_MHz": 0.18, "highest_NQR_line_MHz": 0.135}, "H16": {"Vzz_1e21_V_per_m2": 2.8, "asymmetry": 0.03, "isotope": "2H", "quadrupole_coupling_size_MHz": 0.193, "highest_NQR_line_MHz": 0.146}, "H17": {"Vzz_1e21_V_per_m2": 2.8, "asymmetry": 0.03, "isotope": "2H", "quadrupole_coupling_size_MHz": 0.194, "highest_NQR_line_MHz": 0.147}, "O1": {"Vzz_1e21_V_per_m2": 15.2, "asymmetry": 1.0, "isotope": "17O", "quadrupole_coupling_size_MHz": 9.42, "highest_NQR_line_MHz": 2.49}, "O2": {"Vzz_1e21_V_per_m2": 15.0, "asymmetry": 0.9, "isotope": "17O", "quadrupole_coupling_size_MHz": 9.28, "highest_NQR_line_MHz": 2.5}, "O3": {"Vzz_1e21_V_per_m2": -14.6, "asymmetry": 0.07, "isotope": "17O", "quadrupole_coupling_size_MHz": 9.01, "highest_NQR_line_MHz": 2.7}, "O4": {"Vzz_1e21_V_per_m2": 15.5, "asymmetry": 0.38, "isotope": "17O", "quadrupole_coupling_size_MHz": 9.57, "highest_NQR_line_MHz": 2.79}, "Cl1": {"Vzz_1e21_V_per_m2": 38.9, "asymmetry": 0.03, "Vzz_axis": "towards a neighbouring C", "isotope": "35Cl", "quadrupole_coupling_size_MHz": 76.9, "highest_NQR_line_MHz": 38.4}, "Cl2": {"Vzz_1e21_V_per_m2": 37.9, "asymmetry": 0.01, "Vzz_axis": "towards a neighbouring C", "isotope": "35Cl", "quadrupole_coupling_size_MHz": 74.9, "highest_NQR_line_MHz": 37.4}, "Cl3": {"Vzz_1e21_V_per_m2": 38.1, "asymmetry": 0.01, "Vzz_axis": "towards a neighbouring C", "isotope": "35Cl", "quadrupole_coupling_size_MHz": 75.3, "highest_NQR_line_MHz": 37.6}}}, "ground_state": {"method": "r²SCAN+rVV10", "program": "dft", "energy_above_hull_meV_per_atom": 195, "magnetic_order": "none"}, "notes_on_the_results": {"notes": ["By Löwdin's projections, Cl1's p orbital along the axis of Vzz holds 1.22 electrons, and the two across it 1.94 each on average; Cl2's p orbital along the axis of Vzz holds 1.24 electrons, and the two across it 1.94 each on average; Cl3's p orbital along the axis of Vzz holds 1.24 electrons, and the two across it 1.94 each on average. These counts move charge from anions to cations, so they compare only between sites with like neighbours, and to about 0.03 electron. In our tests such counts followed large changes of a gradient, but not always those of about 10%.", "Where the asymmetry is near 1, Vzz's sign and axis say little.", "The remaining notes are on the crystal's structure and ground state.", "Its volume ends 6% smaller than in the measured structure from which it began. The calculation leaves out thermal and zero-point expansion."]}, "run_times": {"this_property": ["r²SCAN+rVV10 single point with electric field gradients (70 atoms, 60 k-points): 33 s on 16 vCPUs (AMD EPYC).", "r²SCAN+rVV10 single point (70 atoms, 60 k-points): 38 s on 16 vCPUs (AMD EPYC).", "Together these used 19 vCPU-minutes."]}}